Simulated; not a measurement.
{"formula": "MgZrZn10", "space_group": "Pmmm", "property": "Bader charges", "method": {"name": "r²SCAN, with Bader's analysis of the density", "program": "our DFT code", "known_error": "In our tests on over 100 crystals, our DFT code's and VASP's mean charges of an element differed by 0.01 e in the median, and by about 0.3 e at most, in perchlorates, where our DFT code's match a calculation with all the electrons."}, "notes": ["Sites are numbered by element in the order of the structure's list, and are given only where an element's atoms differ by 0.05 e or more.", "A Bader charge is not an oxidation state: in a salt it's usually smaller, and in an alloy it also counts how the atoms share the space.", "Our own script averages the atoms' charges, and gives any maximum of the density on a bond between two like atoms of a non-metal or metalloid to those atoms.", "Electrons between the atoms, as in an electride, count as an atom's unless the density has a maximum there."], "structure": {"cell": {"a": 4.148, "b": 5.075, "c": 8.892}, "sites": [["Mg", "1a", 0, 0, 0], ["Zr", "1g", 0, 0.5, 0.5], ["Zn", "1d", 0.5, 0, 0.5], ["Zn", "1f", 0.5, 0.5, 0], ["Zn", "2q", 0, 0, 0.3281], ["Zn", "2r", 0, 0.5, 0.1623], ["Zn", "4v", 0.5, 0.2585, 0.2607]], "relaxed_in": "r²SCAN", "starting_structure": "a calculated one from the Alexandria database"}, "values": {"mean_charges_e": {"Mg": 1.56, "Zr": 1.43, "Zn": -0.3}, "charges_of_unlike_sites_e": {"Zn1": -0.19, "Zn2": -0.26, "Zn3": -0.36, "Zn4": -0.36, "Zn5": -0.27}, "mean_basin_volumes_Å3": {"Mg": 7.5, "Zr": 16.8, "Zn": 16.3}}, "ground_state": {"method": "r²SCAN", "program": "our DFT code", "energy_above_hull_meV_per_atom": 55, "magnetic_order": "none"}, "run_times": {"this_property": ["Our DFT code, r²SCAN single point with Bader charges (12 atoms, 448 k-points): 52 s on 4 vCPUs (AMD EPYC)."]}}